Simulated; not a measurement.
{"material": "amorphous SiO₂/largely crystalline HfO₂ with an oxide layer of 50% B and 50% Y", "family": "dipole layers between amorphous silica and largely crystalline hafnia", "design": {"dopant": "B", "codopant": "Y", "share": 50}, "added_cations_1e14_per_cm2": {"B": 3.63, "Y": 3.63}, "method": "Learned potentials made this structure. NEP89 quenched the two films, and PET-MAD relaxed them, and then, with every mass set to 25 u, melted the middle of the stack at 5000 K, held it at 3200 K for 4.5 ps, cooled it to 1400 K in 9 ps and then to 100 K, and relaxed it. r²SCAN at 500 eV (PAW, Γ point, dipole correction) then relaxed it for up to 12 steps, towards 0.12 eV/Å. Atoms tagged 0 stayed where the potentials put them, and those tagged 2 moved as one body. The undoped stacks' and crystalline oxides' values were calculated beforehand in the DFT code, with the same PAW files. A threshold shift is the vacuum step of a blank, which is the same stack with a layer of HfO₂, less this stack's.", "check_against_measurements": "This method missed its check: for six elements, differences between mean shifts were 0.32 V off, where 0.25 was allowed and predicting no change gives 0.44. That supports a large change's direction, and not its size. The other quantities are unchecked. No measured shift was compared for B. Measured with Y alone, in other stacks: −0.14 V for 0.1 nm of its oxide, and −0.22 V for 0.7 nm (Zheng et al., IEEE Transactions on Electron Devices, 2022).", "limits": "There is no silicon channel, gate metal or fixed charge, and the layer was put at the interface by hand. The potentials have no explicit long-range electrostatics. PET-MAD's energies favour large dipoles more than r²SCAN's do, so it probably exaggerates differences between layers. The slab's free faces can set its gap. The melt's height is fixed by an assumed volume for each oxide, which the added thickness mostly repeats.", "note": "This is one small glass. Its step scatters from glass to glass by 0.6 to 1.2 V, depending on the layer, so only the mean of many is a prediction. A state's shares are as the DFT code divides it among the atoms, and another division would give other shares.", "zero_of_the_shifts": "The blank only adds HfO₂ to HfO₂, which should shift nothing, yet its vacuum step lies 0.26 ± 0.05 V from that of the stack with no layer, for an unknown cause. So the zero of these shifts is unsure by about that much, and those from the blank were mostly more negative than the measured ones. This layer's mean shift is negative from the blank and positive from the stack with no layer, so the calculation doesn't show which way it moves a threshold.", "threshold_shift_of_all_cells_V": {"mean": -0.194, "standard_error": 0.08, "cells": 128, "mean_from_the_stack_with_no_layer": 0.071}, "r2SCAN": {"vacuum_step_hafnia_less_silica_eV": -1.614, "slab_gap_eV": 4.331, "highest_filled_state_shares": {"O": 0.94, "Si": 0.01, "Hf": 0.0, "Y": 0.02, "B": 0.02}, "lowest_empty_state_shares": {"O": 0.4, "Si": 0.0, "Hf": 0.59, "Y": 0.0, "B": 0.0}, "threshold_shift_V": 0.639, "largest_force_left_eV_per_angstrom": 0.057, "dopants": {"B": {"effective_coordination_number": 2.97, "oxygen_bond_angstrom": 1.374, "share_of_its_oxygens_on_Si": 0.33, "share_of_its_oxygens_on_Hf": 0.5}, "Y": {"effective_coordination_number": 4.74, "oxygen_bond_angstrom": 2.25, "share_of_its_oxygens_on_Si": 0.26, "share_of_its_oxygens_on_Hf": 0.74}}, "Si_O_Si_bridges": 43, "oxygens_on_one_Si": 10, "O_O_bonds": 0}, "structure_from_the_learned_potentials": {"cell_angstrom": [10.5, 10.5, 29.0], "elements": "O O O O O O Si O Si Si Si O O O O O Si Si Si O O O O O O Si Si Si O O O Si O O O O Si O O O O Si O O O O Si Si O O Si Si O O Si O O O O O Si Si Si Si O O O Si O O O Si O O Hf O O Hf O Hf O O O Hf O Hf O O O O Hf O Hf Hf Hf Hf O O O O O O Hf O O O Hf O Hf O O O O Hf O O Hf Hf O O O Hf O O Hf O Hf O O O Hf Hf O O O Hf Hf O O O O Hf O O O Y B O Y O B B Y B O O O O O Y O O O O", "tags": "10111001101101000101001001100010000101111001000010001111001111100101010121112212222122111221211121121122211112112222121221122112211122122111222111111111111111111111", "positions_angstrom": [[8.148, 2.625, 9.892], [5.072, 6.774, 6.471], [6.026, 5.841, 9.762], [8.201, 4.522, 11.798], [2.014, 8.153, 11.606], [7.881, 7.636, 6.133], [1.552, 8.604, 6.476], [6.253, 8.441, 10.785], [4.449, 5.481, 9.687], [4.148, 9.952, 6.308], [8.082, 0.767, 13.371], [4.483, 8.016, 16.223], [2.979, 3.093, 6.378], [3.853, 2.226, 12.374], [3.766, 5.393, 8.2], [9.77, 1.144, 8.565], [4.413, 2.364, 6.609], [6.65, 9.946, 11.205], [8.202, 1.289, 8.969], [4.248, 4.152, 10.584], [1.189, 4.68, 7.96], [5.832, 3.13, 6.301], [2.477, 0.04, 12.281], [2.469, 7.542, 7.34], [9.342, 5.638, 5.412], [2.212, 6.8, 10.794], [3.868, 0.706, 11.817], [9.357, 4.074, 5.859], [6.7, 7.83, 8.325], [0.802, 9.751, 7.339], [1.192, 6.78, 9.561], [0.252, 5.694, 8.821], [4.373, 0.968, 5.761], [9.897, 6.681, 7.82], [2.63, 5.498, 5.877], [8.256, 6.915, 10.455], [3.447, 0.871, 8.762], [8.631, 1.956, 12.412], [0.807, 10.016, 10.057], [6.245, 2.869, 11.664], [0.098, 4.128, 14.352], [7.42, 2.819, 6.581], [1.883, 1.278, 8.579], [4.86, 4.503, 13.232], [0.444, 3.66, 5.771], [4.423, 2.023, 8.198], [1.805, 4.212, 6.503], [0.62, 0.262, 8.579], [7.761, 9.966, 12.411], [3.784, 10.035, 7.901], [9.432, 7.019, 6.28], [6.34, 7.835, 6.747], [5.349, 0.046, 11.997], [9.932, 4.997, 10.013], [6.807, 7.261, 9.823], [3.753, 6.778, 10.339], [8.34, 2.939, 5.173], [7.462, 1.465, 7.514], [7.086, 7.639, 15.409], [3.816, 0.618, 10.238], [4.791, 3.488, 11.974], [9.081, 5.732, 11.199], [5.956, 8.729, 15.866], [3.541, 6.37, 6.926], [8.438, 3.956, 7.257], [7.366, 0.174, 9.883], [2.795, 9.296, 5.603], [7.829, 2.997, 11.435], [5.598, 9.187, 6.183], [0.07, 9.512, 12.589], [0.24, 7.899, 5.736], [1.294, 9.61, 11.589], [7.752, 3.17, 21.809], [9.954, 9.165, 16.108], [2.158, 6.687, 19.716], [8.905, 5.017, 20.065], [7.751, 10.171, 21.809], [3.913, 1.416, 22.306], [9.138, 4.855, 16.136], [1.248, 6.665, 23.401], [7.795, 1.418, 23.766], [10.28, 6.667, 22.007], [10.279, 3.167, 22.009], [7.643, 3.234, 19.602], [2.542, 4.916, 23.777], [1.248, 3.165, 23.402], [1.068, 8.386, 19.928], [6.315, 8.472, 19.81], [8.889, 1.395, 20.176], [7.795, 4.917, 23.764], [6.502, 3.164, 23.396], [3.594, 8.348, 20.132], [9.165, 4.916, 22.294], [2.459, 3.169, 19.754], [4.976, 4.897, 18.656], [7.475, 10.17, 19.738], [0.102, 1.415, 23.822], [9.274, 3.19, 18.316], [8.791, 10.131, 18.288], [5.356, 1.414, 23.827], [1.165, 1.694, 19.485], [9.966, 1.125, 16.36], [1.248, 10.164, 23.402], [0.101, 4.917, 23.823], [2.502, 6.669, 21.82], [8.804, 6.728, 18.077], [10.105, 5.103, 18.149], [1.958, 5.484, 11.693], [1.089, 5.55, 13.435], [10.278, 10.165, 22.01], [3.701, 10.061, 18.228], [0.876, 10.129, 18.216], [5.026, 10.165, 22.014], [6.502, 6.664, 23.395], [2.543, 1.419, 23.778], [5.355, 8.414, 23.827], [4.804, 8.319, 18.38], [9.165, 1.416, 22.294], [3.601, 1.412, 20.18], [2.5, 3.17, 21.818], [7.753, 6.669, 21.809], [7.53, 6.692, 19.714], [3.555, 6.532, 18.209], [2.543, 8.418, 23.776], [3.914, 8.415, 22.304], [8.891, 8.36, 20.128], [10.152, 8.507, 18.361], [5.355, 4.915, 23.827], [7.794, 8.417, 23.763], [3.714, 3.32, 18.187], [2.312, 10.196, 19.666], [10.043, 1.264, 18.358], [0.101, 8.414, 23.824], [5.026, 3.165, 22.014], [6.504, 1.398, 19.35], [6.502, 10.164, 23.396], [9.166, 8.415, 22.293], [1.167, 4.825, 19.491], [6.364, 4.913, 20.116], [0.89, 4.546, 16.591], [5.027, 6.664, 22.012], [3.913, 4.915, 22.305], [2.5, 10.171, 21.82], [3.639, 4.95, 20.239], [6.492, 3.742, 17.89], [7.062, 5.625, 16.251], [9.684, 10.472, 15.739], [6.213, 9.448, 17.352], [2.547, 6.636, 16.172], [9.872, 6.394, 12.469], [10.375, 4.44, 15.65], [5.917, 0.775, 14.932], [4.893, 1.447, 17.863], [4.301, 4.944, 14.417], [5.032, 5.136, 15.544], [9.038, 0.031, 14.475], [6.841, 1.44, 14.15], [5.162, 1.43, 15.805], [6.128, 6.538, 18.089], [9.628, 8.307, 13.975], [2.952, 5.315, 14.435], [5.885, 9.894, 14.756], [0.927, 6.9, 17.876], [0.935, 7.095, 14.656]]}, "structure_after_r2SCAN": {"cell_angstrom": [10.5, 10.5, 29.0], "elements": "O O O O O O Si O Si Si Si O O O O O Si Si Si O O O O O O Si Si Si O O O Si O O O O Si O O O O Si O O O O Si Si O O Si Si O O Si O O O O O Si Si Si Si O O O Si O O O Si O O Hf O O Hf O Hf O O O Hf O Hf O O O O Hf O Hf Hf Hf Hf O O O O O O Hf O O O Hf O Hf O O O O Hf O O Hf Hf O O O Hf O O Hf O Hf O O O Hf Hf O O O Hf Hf O O O O Hf O O O Y B O Y O B B Y B O O O O O Y O O O O", "tags": "10111001101101000101001001100010000101111001000010001111001111100101010121112212222122111221211121121122211112112222121221122112211122122111222111111111111111111111", "positions_angstrom": [[8.094, 2.632, 9.878], [5.072, 6.774, 6.471], [5.981, 5.847, 9.778], [8.138, 4.55, 11.763], [1.946, 8.13, 11.636], [7.881, 7.636, 6.133], [1.552, 8.604, 6.476], [6.216, 8.443, 10.78], [4.406, 5.486, 9.703], [4.148, 9.952, 6.308], [7.994, 0.799, 13.349], [4.249, 8.107, 16.164], [2.979, 3.093, 6.378], [3.806, 2.216, 12.384], [3.766, 5.393, 8.2], [9.77, 1.144, 8.565], [4.413, 2.364, 6.609], [6.626, 9.949, 11.184], [8.202, 1.289, 8.969], [4.177, 4.166, 10.603], [1.189, 4.68, 7.96], [5.832, 3.13, 6.301], [2.47, 0.008, 12.279], [2.469, 7.542, 7.34], [9.342, 5.638, 5.412], [2.166, 6.789, 10.808], [3.845, 0.703, 11.817], [9.357, 4.074, 5.859], [6.7, 7.83, 8.325], [0.802, 9.751, 7.339], [1.179, 6.791, 9.551], [0.252, 5.694, 8.821], [4.373, 0.968, 5.761], [9.897, 6.681, 7.82], [2.63, 5.498, 5.877], [8.226, 6.925, 10.407], [3.447, 0.871, 8.762], [8.543, 1.983, 12.392], [0.81, 10.002, 10.046], [6.176, 2.918, 11.667], [-0.056, 4.167, 14.328], [7.42, 2.819, 6.581], [1.883, 1.278, 8.579], [4.737, 4.508, 13.264], [0.444, 3.66, 5.771], [4.423, 2.023, 8.198], [1.805, 4.212, 6.503], [0.62, 0.262, 8.579], [7.714, 9.97, 12.411], [3.784, 10.035, 7.901], [9.432, 7.019, 6.28], [6.34, 7.835, 6.747], [5.34, 0.074, 11.968], [9.916, 5.0, 10.006], [6.765, 7.263, 9.819], [3.711, 6.78, 10.363], [8.34, 2.939, 5.173], [7.462, 1.465, 7.514], [6.849, 7.718, 15.371], [3.792, 0.626, 10.241], [4.711, 3.502, 11.995], [9.033, 5.744, 11.157], [5.718, 8.812, 15.797], [3.541, 6.37, 6.926], [8.438, 3.956, 7.257], [7.373, 0.161, 9.874], [2.795, 9.296, 5.603], [7.754, 3.024, 11.411], [5.598, 9.187, 6.183], [0.029, 9.552, 12.563], [0.24, 7.899, 5.736], [1.271, 9.608, 11.583], [7.481, 3.289, 21.746], [9.803, 9.234, 16.094], [1.915, 6.803, 19.656], [8.656, 5.136, 19.998], [7.48, 10.29, 21.747], [3.642, 1.536, 22.243], [8.963, 4.966, 16.071], [0.977, 6.784, 23.338], [7.525, 1.538, 23.703], [10.009, 6.786, 21.944], [10.008, 3.286, 21.946], [7.394, 3.341, 19.53], [2.272, 5.035, 23.714], [0.977, 3.284, 23.339], [0.815, 8.485, 19.88], [6.061, 8.598, 19.746], [8.628, 1.506, 20.111], [7.524, 5.037, 23.702], [6.232, 3.284, 23.333], [3.341, 8.471, 20.065], [8.894, 5.036, 22.231], [2.227, 3.291, 19.689], [4.746, 5.015, 18.591], [7.232, 10.285, 19.668], [-0.169, 1.535, 23.759], [9.034, 3.3, 18.26], [8.553, 10.238, 18.22], [5.085, 1.534, 23.764], [0.928, 1.832, 19.411], [9.793, 1.207, 16.323], [0.978, 10.284, 23.339], [-0.17, 5.036, 23.76], [2.231, 6.788, 21.757], [8.569, 6.828, 18.016], [9.874, 5.207, 18.103], [1.877, 5.471, 11.688], [0.959, 5.566, 13.408], [10.007, 10.285, 21.948], [3.463, 10.183, 18.166], [0.632, 10.246, 18.2], [4.755, 10.285, 21.951], [6.231, 6.784, 23.332], [2.272, 1.538, 23.716], [5.084, 8.534, 23.764], [4.564, 8.441, 18.322], [8.895, 1.535, 22.231], [3.352, 1.53, 20.121], [2.23, 3.29, 21.756], [7.482, 6.789, 21.746], [7.288, 6.812, 19.651], [3.333, 6.648, 18.165], [2.272, 8.537, 23.713], [3.644, 8.535, 22.242], [8.631, 8.479, 20.065], [9.924, 8.611, 18.305], [5.084, 5.035, 23.764], [7.524, 8.536, 23.701], [3.492, 3.434, 18.122], [2.08, 10.32, 19.609], [9.803, 1.375, 18.31], [-0.17, 8.534, 23.761], [4.756, 3.285, 21.951], [6.25, 1.509, 19.266], [6.232, 10.284, 23.333], [8.895, 8.535, 22.231], [0.93, 4.938, 19.44], [6.114, 5.02, 20.061], [0.698, 4.605, 16.579], [4.756, 6.784, 21.95], [3.642, 5.034, 22.243], [2.23, 10.291, 21.757], [3.399, 5.066, 20.174], [6.286, 3.872, 17.826], [6.884, 5.72, 16.21], [9.555, 10.541, 15.714], [5.968, 9.556, 17.27], [2.376, 6.682, 16.126], [9.783, 6.433, 12.433], [10.2, 4.508, 15.62], [5.754, 0.835, 14.87], [4.65, 1.561, 17.762], [4.135, 4.968, 14.423], [4.821, 5.22, 15.569], [8.974, 0.082, 14.427], [6.757, 1.456, 14.147], [4.987, 1.52, 15.708], [5.899, 6.66, 18.039], [9.545, 8.367, 13.925], [2.782, 5.307, 14.413], [5.644, 9.96, 14.672], [0.707, 7.002, 17.818], [0.793, 7.128, 14.611]]}, "run_times": ["melt and quench of 2 cells with the learned potential PET-MAD, 64 runs (164 atoms): 2,114 to 5,485 s each on 4 vCPUs (AMD EPYC, Intel Xeon).", "r²SCAN relaxation, 128 runs (164 atoms): 118 to 1,173 s each on 16 vCPUs (AMD EPYC, Intel Xeon).", "HSE06 single point, 4 runs (164 atoms): 602 to 1,145 s each on 16 vCPUs (Intel Xeon)."]}